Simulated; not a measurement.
{"formula": "ScPt2Zn", "space_group": "I4/mmm", "property": "plasma frequency and Fermi velocity", "method": {"name": "r²SCAN", "program": "The DFT code and BoltzTraP2 26.3.1", "known_error": "In our tests on 28 metals, its plasma frequencies missed the measured ones by 13% in the median and were mostly too high, most of all in the magnets Fe and FeSn, at 1.7 and 2.6 times the measured."}, "notes": ["BoltzTraP2 interpolated the bands from 301 irreducible k-points. The sums over the Fermi surface are at 300 K, without spin–orbit coupling. The plasma frequency is Drude's, unscreened. All electrons are taken to have one mean free path λ, which isn't calculated. Correlations that make electrons heavier are left out."], "structure": {"cell": {"a": 4.102, "c": 7.431}, "sites": [["Sc", "2a", 0, 0, 0], ["Pt", "4d", 0, 0.5, 0.25], ["Zn", "2b", 0, 0, 0.5]], "relaxed_in": "r²SCAN", "starting_structure": "a calculated one from the Open Quantum Materials Database"}, "values": {"plasma_frequency_eV": 5.55, "rms_fermi_velocity_1e5_m_per_s": 8.3, "resistivity_times_mean_free_path_1e-16_ohm_m2": 13.5, "lowest_plasma_frequency_eV": 3.71, "highest_plasma_frequency_eV": 8.05, "resistivity_times_mean_free_path_along_best_axis_1e-16_ohm_m2": 6.4, "resistivity_times_mean_free_path_along_worst_axis_1e-16_ohm_m2": 30.5}, "ground_state": {"method": "r²SCAN", "program": "dft", "energy_above_hull_meV_per_atom": 0, "magnetic_order": "none"}, "notes_on_the_results": {"notes": ["The plasma frequency is 3.71 eV in the ab plane and 8.05 along c, with a root mean square of 5.55. On their own k-mesh, these sums have 0.27 states per eV and atom at the Fermi level.", "The resistivity times λ is 30.5 × 10⁻¹⁶ Ω m² in the ab plane and 6.40 along c, with a harmonic mean of 13.5."]}, "run_times": {"this_property": ["r²SCAN single point with band energies, 3 runs (4 atoms, 800 k-points): from 9 s (bands at 114 k-points) to 12 s (bands at 320 k-points) on 4 vCPUs (AMD EPYC), summing to 33 s.", "BoltzTraP2, band interpolation and Boltzmann transport, 2 runs (4 atoms, 3 bands): 8 s (114 irreducible k-points) and 11 s (301 irreducible k-points) on 4 vCPUs (Intel Xeon).", "Together these used 3.5 vCPU-minutes."]}}